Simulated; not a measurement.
{"formula": "AgMg2AlTe4", "space_group": "I-42m", "property": "effective masses", "method": {"name": "r²SCAN+rVV10 without spin–orbit coupling or phonons, as the bare bands' conductivity masses, averaged over each edge's carriers at 300 K", "program": "The DFT code and BoltzTraP2 26.3.1", "known_error": "In our tests against HSE06 with spin–orbit coupling, r²SCAN's mean masses were 8% off for the electrons of 12 semiconductors and 13% off for the holes of nine, which were mostly too light."}, "notes": ["A carrier's mass is the harmonic mean over directions.", "The distance to the next band is the least at one k-point, among the states within 0.1 eV of the edge.", "Spin–orbit coupling on its heavy atoms can change the masses markedly.", "The remaining notes are on the crystal's structure and ground state.", "r²SCAN+rVV10 puts Cu's and Ag's filled d levels too high, so such a compound's gap is typically 0.6 to 1.1 eV too narrow, and can close.", "With spin–orbit coupling a gap in r²SCAN+rVV10 is usually too narrow, so it needn't be nearer the real one than the gap without."], "structure": {"cell": {"a": 6.401, "c": 12.419}, "sites": [["Ag", "2a", 0, 0, 0], ["Mg", "4d", 0, 0.5, 0.25], ["Al", "2b", 0, 0, 0.5], ["Te", "8i", 0.2379, 0.2379, 0.3795]], "relaxed_in": "r²SCAN+rVV10", "starting_structure": "a calculated one from the Alexandria database"}, "values": {"electron_mass_mₑ": 0.19, "electron_masses_by_direction_mₑ": {"in the ab plane": 0.18, "along c": 0.2}, "electron_density_of_states_mass_mₑ": 0.18, "effective_density_of_conduction_states_at_300_K_per_cm3": 1.9e+18, "conduction_bottom_at": "Γ", "distance_to_the_next_conduction_band_eV": 0.25, "hole_mass_mₑ": 0.97, "hole_masses_by_direction_mₑ": {"in the ab plane": 1.0, "along c": 0.84}, "hole_density_of_states_mass_mₑ": 1.2, "effective_density_of_valence_states_at_300_K_per_cm3": 3.4e+19, "valence_top_at": "Γ", "distance_to_the_next_valence_band_eV": 0.03}, "ground_state": {"method": "r²SCAN+rVV10", "program": "dft", "energy_above_hull_meV_per_atom": 6, "magnetic_order": "none"}, "run_times": {"this_property": ["r²SCAN+rVV10 single point with band energies (8 atoms, 36 k-points, bands at 27 k-points): 30 s on 4 vCPUs (Intel Xeon).", "r²SCAN+rVV10 single point with band energies, 5 runs (8 atoms, 36 k-points): from 12 s (bands at 139 k-points) to 29 s (bands at 320 k-points) on 16 vCPUs (AMD EPYC), summing to 87 s.", "BoltzTraP2, band interpolation and Boltzmann transport (8 atoms, 6 bands, 540 irreducible k-points): 10 s on 4 vCPUs (Intel Xeon).", "Together these used 26 vCPU-minutes."]}}